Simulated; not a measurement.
{"formula": "CsCl", "space_group": "Pm-3m", "property": "relaxed structure and ground state", "method": {"name": "vdW-DF3-opt2", "program": "VASP 6.6.1", "in_general": "The crystal is relaxed with density functional theory in VASP, a plane-wave PAW code, using vdW-DF3-opt2, a nonlocal van der Waals functional, with spin. DFT starts from a learned potential's guess (PET-MAD or PET-OMat) where that lies near the starting structure, and from the starting structure too where the guess goes far. A few collinear magnetic orders are tried wherever a moment survives, and the relaxation keeps the starting symmetry unless such an order lowers it. All this is at 0 K, for perfectly ordered crystals, without zero-point energy, spin–orbit coupling or a Hubbard U. VASP gives the energies, forces and stresses, and our own optimiser moves the atoms and the cell, with the stress corrected for the finite cutoff."}, "structure": {"cell": {"a": 4.075}, "sites": [["Cs", "1a", 0, 0, 0], ["Cl", "1b", 0.5, 0.5, 0.5]], "relaxed_in": "vdW-DF3-opt2", "starting_structure": "a measured one from the Crystallography Open Database", "before_relaxation": {"space_group": "Pm-3m", "cell": {"a": 4.115}, "sites": [["Cs", "1a", 0, 0, 0], ["Cl", "1b", 0.5, 0.5, 0.5]]}}, "values": {"volume_Å3_per_atom": 33.84, "density_g_per_cm3": 4.13, "formation_energy_eV_per_atom": -2.18, "band_gap_eV": 5.24, "least_direct_gap_eV": 5.24, "magnetic_order": "none"}, "measured": ["Measured at an unlisted temperature: a = 4.123 Å (Wyckoff, Crystal Structures, volume 1, 1963; COD 9008789). The relaxed volume is 3.5% smaller.", "The calculation began from the structure of COD 9009743 (the Crystallography Open Database).", "That cell is probably in kX units, and so 0.2% too short, which makes its volume 0.6% too small."], "notes_on_the_results": {"notes": ["Relaxed CsCl: space group Pm-3m, 2 atoms in the primitive cell, 33.84 Å³ per atom, 4.13 g/cm³", "Neighbours: Cs has 8 Cl at 3.53 Å [CsCl₈ cube]. Cl has 8 Cs at 3.53 Å.", "Formation energy: −2.180 eV per atom, from bcc Cs (space group Im-3m) and Cl₂ molecules.", "Magnetism: no moments survive from a start with parallel spins.", "Band gap (vdW-DF3-opt2): 5.24 eV, direct, at Γ."]}, "run_times": {"this_calculation": ["VASP, vdW-DF3-opt2 single point, 2 runs (2 atoms): 13 s (250 k-points) and 18 s (54 k-points, spin-polarised, light settings) on 16 vCPUs (AMD EPYC).", "The learned potential PET-OMat, finite-difference Hessian to precondition DFT's relaxation (2 atoms): 11 s on 4 vCPUs (AMD EPYC).", "VASP, vdW-DF3-opt2 relaxation (2 atoms, 54 k-points, 4 steps): 23 s on 16 vCPUs (AMD EPYC).", "VASP, vdW-DF3-opt2 single point with band energies (2 atoms, 128 k-points, bands at 50 k-points): 18 s on 16 vCPUs (AMD EPYC).", "Together these used 20 vCPU-minutes."]}}